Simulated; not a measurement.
{"series": "Core levels of the products of the adsorption of HCl on the bare (110) faces of zinc-blende semiconductors", "what_changes": "the compound", "about": "These values are gathered from the members' own records, and the series may have further members that aren't given here. A pair of members is compared in the methods that have both. The methods disagree on it if two put it in opposite orders, each by more than any stated margin, and it's otherwise too close to tell if one is within that margin. Signs are counted likewise. A percentage is null where the mean size is within the margin. Agreement between methods doesn't show that they're right.", "quantities": [{"quantity": "Cl 2p3/2 binding energy from the clean face's vacuum level, in eV", "methods_and_checks": ["Plane-wave PAW DFT in VASP 6.6.1, as the difference of total energies with and without a core hole, corrected on a surface for the hole's periodic images. Each functional takes the same structure, which r²SCAN+rVV10 in our DFT code relaxed, mostly from a learned potential's proposal. Each element's binding energies are tied to one measured line, so the functionals' agreement on their size shows little, and it's their changes between members that test them. The runs have a frozen core, and on our test molecules r²SCAN's 2p shifts of Al, Si, P and S were on average 6 to 7% larger than all-electron PySCF's, by up to 0.6 eV, and some metals' were off by as large a share or more. A small shift whose initial- and final-state parts nearly cancel can be off by a larger one. A member with unlike atoms of an element gives the sort that its note names. Unless the quantity names an element, that atom can be of another element from one member to the next, as the one that binds comes first. Outside metals each face has its own zero, its vacuum level, so a change of binding energy between faces includes that of their potentials, and spectra wouldn't show it as it stands. Members can differ in their site and coverage, and their own records have the known errors."], "members": [{"member": "bare GaAs(110)", "note": "2p3/2 of Cl, bonded to Ga of the surface; its sort is unchecked against measurements", "r²SCAN": 202.64, "HSE06": 202.59, "PBEsol": 202.69}, {"member": "bare InP(110)", "note": "2p3/2 of Cl, bonded to In of the surface; its sort is unchecked against measurements", "r²SCAN": 202.39, "HSE06": 202.32, "PBEsol": 202.44}, {"member": "bare In₀.₅Ga₀.₅As(110)", "note": "2p3/2 of Cl, bonded to In of the surface; its sort is unchecked against measurements", "r²SCAN": 202.35, "HSE06": 202.3, "PBEsol": 202.39}], "agreement": {"margin": 0.1, "all methods": {"on_each_member's_sign": {"agree": 3, "disagree": 0}, "on_each_pair's_order": {"agree": 2, "disagree": 0, "too_close_to_tell": 1}}, "HSE06 against r²SCAN": {"on_each_member's_sign": {"agree": 3, "disagree": 0}, "on_each_pair's_order": {"agree": 2, "disagree": 0, "too_close_to_tell": 1}, "mean_difference": -0.0567, "mean_absolute_difference_as_percent_of_the_mean_size": 0.0, "mean_absolute_difference_in_changes_between_members_as_percent_of_their_mean_size": 6.9}, "PBEsol against r²SCAN": {"on_each_member's_sign": {"agree": 3, "disagree": 0}, "on_each_pair's_order": {"agree": 2, "disagree": 0, "too_close_to_tell": 1}, "mean_difference": 0.0467, "mean_absolute_difference_as_percent_of_the_mean_size": 0.0, "mean_absolute_difference_in_changes_between_members_as_percent_of_their_mean_size": 3.4}}}, {"quantity": "shift from free HCl's Cl bonded to H, in eV", "methods_and_checks": ["Plane-wave PAW DFT in VASP 6.6.1, as the difference of total energies with and without a core hole, corrected on a surface for the hole's periodic images. Each functional takes the same structure, which r²SCAN+rVV10 in our DFT code relaxed, mostly from a learned potential's proposal. Each element's binding energies are tied to one measured line, so the functionals' agreement on their size shows little, and it's their changes between members that test them. The runs have a frozen core, and on our test molecules r²SCAN's 2p shifts of Al, Si, P and S were on average 6 to 7% larger than all-electron PySCF's, by up to 0.6 eV, and some metals' were off by as large a share or more. A small shift whose initial- and final-state parts nearly cancel can be off by a larger one. A member with unlike atoms of an element gives the sort that its note names. Unless the quantity names an element, that atom can be of another element from one member to the next, as the one that binds comes first. Outside metals each face has its own zero, its vacuum level, so a change of binding energy between faces includes that of their potentials, and spectra wouldn't show it as it stands. Members can differ in their site and coverage, and their own records have the known errors."], "members": [{"member": "bare GaAs(110)", "note": "2p3/2 of Cl, bonded to Ga of the surface; counted from free HCl's Cl bonded to H; its sort is unchecked against measurements", "r²SCAN": -4.75, "HSE06": -4.8, "PBEsol": -4.7}, {"member": "bare InP(110)", "note": "2p3/2 of Cl, bonded to In of the surface; counted from free HCl's Cl bonded to H; its sort is unchecked against measurements", "r²SCAN": -5.0, "HSE06": -5.07, "PBEsol": -4.95}, {"member": "bare In₀.₅Ga₀.₅As(110)", "note": "2p3/2 of Cl, bonded to In of the surface; counted from free HCl's Cl bonded to H; its sort is unchecked against measurements", "r²SCAN": -5.04, "HSE06": -5.09, "PBEsol": -5.0}], "agreement": {"margin": 0.1, "all methods": {"on_each_member's_sign": {"agree": 3, "disagree": 0}, "on_each_pair's_order": {"agree": 2, "disagree": 0, "too_close_to_tell": 1}}, "HSE06 against r²SCAN": {"on_each_member's_sign": {"agree": 3, "disagree": 0}, "on_each_pair's_order": {"agree": 2, "disagree": 0, "too_close_to_tell": 1}, "mean_difference": -0.0567, "mean_absolute_difference_as_percent_of_the_mean_size": 1.1, "mean_absolute_difference_in_changes_between_members_as_percent_of_their_mean_size": 6.9}, "PBEsol against r²SCAN": {"on_each_member's_sign": {"agree": 3, "disagree": 0}, "on_each_pair's_order": {"agree": 2, "disagree": 0, "too_close_to_tell": 1}, "mean_difference": 0.0467, "mean_absolute_difference_as_percent_of_the_mean_size": 0.9, "mean_absolute_difference_in_changes_between_members_as_percent_of_their_mean_size": 3.4}}}, {"quantity": "shift from the substrate's own line, of a surface atom that the species has changed, in eV", "methods_and_checks": ["Plane-wave PAW DFT in VASP 6.6.1, as the difference of total energies with and without a core hole, corrected on a surface for the hole's periodic images. Each functional takes the same structure, which r²SCAN+rVV10 in our DFT code relaxed, mostly from a learned potential's proposal. Each element's binding energies are tied to one measured line, so the functionals' agreement on their size shows little, and it's their changes between members that test them. The runs have a frozen core, and on our test molecules r²SCAN's 2p shifts of Al, Si, P and S were on average 6 to 7% larger than all-electron PySCF's, by up to 0.6 eV, and some metals' were off by as large a share or more. A small shift whose initial- and final-state parts nearly cancel can be off by a larger one. A member with unlike atoms of an element gives the sort that its note names. Unless the quantity names an element, that atom can be of another element from one member to the next, as the one that binds comes first. Outside metals each face has its own zero, its vacuum level, so a change of binding energy between faces includes that of their potentials, and spectra wouldn't show it as it stands. Members can differ in their site and coverage, and their own records have the known errors."], "members": [{"member": "bare GaAs(110)", "note": "2p3/2 of surface Ga bonded to 3 As, and to Cl of the species; its sort is unchecked against measurements", "r²SCAN": -0.26, "HSE06": -0.26, "PBEsol": -0.23}, {"member": "bare InP(110)", "note": "3d5/2 of surface In bonded to 3 P, and to Cl of the species; its sort is unchecked against measurements", "r²SCAN": -0.33, "HSE06": -0.33, "PBEsol": -0.3}, {"member": "bare In₀.₅Ga₀.₅As(110)", "note": "3d5/2 of surface In bonded to 3 As, and to Cl of the species; its sort is unchecked against measurements", "r²SCAN": -0.2, "HSE06": -0.18, "PBEsol": -0.18}], "agreement": {"margin": 0.1, "all methods": {"on_each_member's_sign": {"agree": 3, "disagree": 0}, "on_each_pair's_order": {"agree": 1, "disagree": 0, "too_close_to_tell": 2}}, "HSE06 against r²SCAN": {"on_each_member's_sign": {"agree": 3, "disagree": 0}, "on_each_pair's_order": {"agree": 1, "disagree": 0, "too_close_to_tell": 2}, "mean_difference": 0.00667, "mean_absolute_difference_as_percent_of_the_mean_size": 2.5, "mean_absolute_difference_in_changes_between_members_as_percent_of_their_mean_size": null}, "PBEsol against r²SCAN": {"on_each_member's_sign": {"agree": 3, "disagree": 0}, "on_each_pair's_order": {"agree": 1, "disagree": 0, "too_close_to_tell": 2}, "mean_difference": 0.0267, "mean_absolute_difference_as_percent_of_the_mean_size": 10.1, "mean_absolute_difference_in_changes_between_members_as_percent_of_their_mean_size": null}}}]}